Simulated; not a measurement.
{"formula": "RbPuTiCl6", "space_group": "C2/c", "property": "relaxed structure and formation energy", "method": {"name": "r²SCAN+U+rVV10 (U = 1.4 eV on Ti)", "program": "dft", "known_error": "On oxides and halides with a U in our tests, it missed measured formation enthalpies by 0.03 eV per atom and volumes by 2% on average."}, "notes": ["A learned potential took the relaxation's first steps, and DFT finished it. No distortion of lower symmetry was looked for, except any that an order of spins or orbitals brings, so the crystal may be unstable against one.", "The values with spin–orbit coupling rest on a further run, with no atom moved and the spins started along c. All the others leave it out. With Pa to Cm we haven't tested the coupling's effect on the formation energy against measurement, and it can differ much between functionals and between programs.", "The hull is built from a list of measured and predicted phases of these elements, in the same method. Most of those were relaxed by a learned potential and then loosely by DFT, which in a few left the potential's cell as it was.", "The energies of the metals with a U, and of O₂, F₂ and Cl₂, each have a shift that is fitted to measured formation enthalpies.", "The density takes Pu's mass number as 244.", "A label such as Cl1 counts that element's sites, in the structure's order.", "Our list of phases has no other structure of this formula, so none was compared.", "A partly filled 5f shell has several states in r²SCAN, and a calculation can end in one that is up to 0.1 eV per atom above the lowest, with another gap and another ranking of the magnetic orders.", "The moments on plutonium are the spins alone, without the orbital moment, which opposes the spin and is usually as large or larger. The real moments on plutonium, and their order, may be quite different, or they may vanish. With five 5f electrons plutonium's real moment is about 1 μB at most, and with six it is zero, so a larger spin here doesn't mean a larger real moment.", "Plutonium has no stable isotope, so this crystal is radioactive.", "r²SCAN+U+rVV10 can choose the wrong magnetic order, or give one to a crystal that really has none.", "With a U, an order of the d orbitals can distort a crystal far more than it really does."], "caution": "Some of these results are doubtful; see the notes after them.", "structure": {"cell": {"a": 6.945, "b": 11.596, "c": 14.185, "beta": 90.42}, "sites": [["Rb", "4a", 0, 0, 0], ["Pu", "4e", 0, 0.3349, 0.25], ["Ti", "4e", 0, 0.6646, 0.25], ["Cl", "8f", 0.1304, 0.4893, 0.8607], ["Cl", "8f", 0.1699, 0.1836, 0.8517], ["Cl", "8f", 0.2055, 0.178, 0.3561]], "relaxed_in": "r²SCAN+U+rVV10 (U = 1.4 eV on Ti)", "before_relaxation": {"source": "a calculated one from the Alexandria database", "space_group": "P-31c", "cell": {"a": 6.733, "c": 15.117}, "sites": [["Rb", "2b", 0, 0, 0], ["Pu", "2c", "1/3", "2/3", 0.25], ["Ti", "2d", "2/3", "1/3", 0.25], ["Cl", "12i", 0.0307, 0.3733, 0.6515]]}}, "values": {"formation_energy_eV_per_atom": -2.181, "energy_above_hull_meV_per_atom": 52, "band_gap_eV": 0.75, "gap_is_direct": true, "least_direct_gap_eV": 0.75, "density_g_per_cm3": 3.43, "volume_Å3_per_atom": 31.73, "magnetic_order": "ferromagnetic", "kind_of_order_is_decided_in_this_method": false, "net_moment_μB_per_formula_unit": 7.0, "formation_energy_with_spin_orbit_eV_per_atom": -2.167, "band_gap_with_spin_orbit_eV": 0.82, "dimensions_of_bonding": 3, "is_polar": false, "nearest_neighbours_Å": {"Ti–Cl": 2.54, "Pu–Cl": 2.72, "Rb–Cl": 3.22}, "neighbours": {"Rb": "6 Cl (2 at 3.22, 2 at 3.23 and 2 at 3.24 Å) [RbCl₆ octahedron, angles 81 to 99°]", "Pu": "6 Cl (2 at 2.72, 2 at 2.73 and 2 at 2.75 Å) [PuCl₆ octahedron, angles 79 to 97°]", "Ti": "6 Cl (2 at 2.54, 2 at 2.55 and 2 at 2.56 Å) [TiCl₆ octahedron, angles 86 to 97°]", "Cl1": "1 Ti at 2.54 Å, 1 Pu at 2.72 Å and 1 Rb at 3.23 Å", "Cl2": "1 Ti at 2.56 Å, 1 Pu at 2.73 Å and 1 Rb at 3.22 Å", "Cl3": "1 Ti at 2.55 Å, 1 Pu at 2.75 Å and 1 Rb at 3.24 Å"}, "shortest_distances_of_other_pairs_Å": {"Pu–Ti": 3.82}, "lowest_mixture_of_other_formulas": [{"formula": "RbTiCl3", "space_group": "C2/c", "share_of_atoms": 0.556, "formation_energy_eV_per_atom": -2.076, "structure_is_from": "our own calculations"}, {"formula": "PuCl3", "space_group": "P6_3/m", "share_of_atoms": 0.444, "formation_energy_eV_per_atom": -2.43, "structure_is_from": "the Materials Project"}], "energy_above_that_mixture_meV_per_atom": 52}, "notes_on_the_results": {"notes": ["The crystal's relaxation began in space group P-31c with 18 atoms in the primitive cell, and didn't keep that symmetry.", "Through its 6 Cl, Pu shares edges with 3 Ti. Through its 6 Cl, Ti shares edges with 3 Pu. That count leaves out Rb.", "The formation energy is relative to bcc Rb, distorted δ-Pu (not its usual form, antiferromagnetic in r²SCAN+rVV10, unlike the real metal), Ti's fitted energy and Cl₂'s fitted energy.", "The magnetic order is undecided, since the lowest states are too close to rank with confidence.", "Occupations of the d shells' natural orbitals, out of 1 for each spin, with U = 1.4 eV on Ti: Ti, majority 0.97, 0.89, 0.15, 0.14, 0.06 and minority 0.13 × 2, 0.04 × 3.", "The electrons with a U may settle in several states, and this is the lowest that a search found in this cell. The orbitals with a U have less symmetry than the starting structure, and the atoms were free to follow.", "The band gap is direct, at Γ. Both edges of the gap belong to the majority spin. r²SCAN puts the filled 5f levels of plutonium too high and the empty ones too low, so the real gap may be much wider than r²SCAN's, as it was by 1.5 to 2 eV in our tests of three dioxides."]}, "run_times": {"relaxation_and_ground_state": ["The learned potential PET-OMat, first guess at the structure, which DFT may not use (18 atoms): 11 s on 4 vCPUs (Intel Xeon).", "r²SCAN+U+rVV10 single point, 31 runs (spin-polarised): from 37 s (18 atoms, 24 k-points, light settings) to 5.8 min (18 atoms, 16 k-points) on 16 vCPUs (Intel Xeon), summing to 55 min.", "r²SCAN+U+rVV10 single point, 2 runs (18 atoms, 8 k-points, spin-polarised, light settings): 68 to 74 s each on 4 vCPUs (Intel Xeon).", "r²SCAN+U+rVV10 search for the lowest filling of the orbitals, 3 runs (18 atoms, 9 k-points, spin-polarised, light settings): 1.8 to 27 min each on 4 vCPUs (Intel Xeon), summing to 46 min.", "r²SCAN+U+rVV10 relaxation, 4 runs (spin-polarised): from 9.6 min (18 atoms, 48 k-points, 10 steps) to 55 min (18 atoms, 30 k-points, 16 steps) on 16 vCPUs (Intel Xeon), summing to 1.8 h.", "r²SCAN+U+rVV10 relaxation, with its SCF unconverged (18 atoms, 30 k-points, spin-polarised): 11 min on 16 vCPUs (Intel Xeon).", "r²SCAN+U+rVV10 single point with band energies, 3 runs (18 atoms, spin-polarised): from 1.8 min (64 k-points, bands at 72 k-points) to 2.1 min (64 k-points, bands at 5 k-points) on 16 vCPUs (Intel Xeon), summing to 5.8 min.", "r²SCAN+U+rVV10+SOC single point with band energies (18 atoms, 24 k-points, bands at 14 k-points): 7.0 min on 16 vCPUs (Intel Xeon).", "Together these used 53 vCPU-hours."]}}